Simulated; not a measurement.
{"formula": "AgC4N3", "space_group": "Ima2", "property": "refractive index and optical absorption", "method": {"name": "r²SCAN+rVV10 by independent particles, moved to HSE06's gap, without excitons, local fields, phonons or spin–orbit coupling", "program": "dft", "known_error": "In our tests on 54 crystals with direct gaps over 1.2 eV, it missed the refractive index measured below the gap by 3% on average, while Abbe numbers were about a quarter too high, and absorption near the edge was often only half the measured."}, "notes": ["Local fields would lower the index and the absorption most for light polarised perpendicular to its layers. In our tests on four layered semiconductors, that index less the one within the layers was 0.2 to 0.6 too high, so a large birefringence may be half the real one, and a small one many times too small or of the wrong sign.", "Coordinates of k are in the reciprocal axes of the conventional cell.", "The remaining notes are on the crystal's structure and ground state.", "The gap in r²SCAN+rVV10 is typically 20 to 30% too narrow, by our tests."], "structure": {"cell": {"a": 7.871, "b": 9.46, "c": 6.376}, "sites": [["Ag", "4b", 0.25, 0.1395, 0], ["C", "4b", 0.25, 0.5525, 0.0733], ["C", "4b", 0.25, 0.6247, 0.8824], ["C", "8c", 0.0955, 0.6599, 0.7889], ["N", "4b", 0.25, 0.0054, 0.7336], ["N", "8c", 0.0355, 0.1893, 0.2169]], "relaxed_in": "r²SCAN+rVV10", "starting_structure": "a measured one from the Crystallography Open Database"}, "values": {"refractive_index_at_long_wavelengths": 1.88, "electronic_permittivity": 3.53, "refractive_index_at_589_nm": 1.93, "refractive_index_at_589_nm_by_polarisation": {"along a": 2.09, "along b": 1.7, "along c": 1.98}, "birefringence_at_long_wavelengths": 0.359, "birefringence_at_589_nm": 0.396, "abbe_number": 23, "onset_of_direct_absorption_at_1_per_μm_eV": 4.72, "onset_above_band_gap_eV": 0.05, "onset_of_direct_absorption_at_10_per_μm_eV": 4.83, "direct_absorption_at_589_nm_per_μm": 0, "efficiency_of_an_ideal_solar_cell_0.5_μm_thick_by_direct_absorption_percent": 0.0}, "ground_state": {"method": "r²SCAN+rVV10", "program": "dft", "energy_above_hull_meV_per_atom": 525, "magnetic_order": "none"}, "notes_on_the_results": {"notes": ["Every transition is moved up by 1.00 eV, which makes the least direct gap 4.71 eV, as in HSE06. The band gap in HSE06 is 4.67 eV, and without phonons nothing is absorbed between the two.", "The transition across r²SCAN+rVV10's least direct gap, at a point near k = (0.33, 0, 0), is weak: its Kane energy 2|p|²/m is 0.10 eV, as a mean over polarisations (0.00 along a, 0.30 along b and 0.00 along c). The first transition at that point whose mean Kane energy is 1 eV or more lies 0.98 eV higher.", "The polarisations' onsets lie close together: their spread, from where one reaches 1 per μm to where all do, is 0.07 eV.", "Up to 12 eV, the mean ε₂, smoothed by 0.1 eV, has peaks of 8.4 at 5.9 eV, 4.1 at 8.7 eV and 2.3 at 10.6 eV.", "The onsets share the error of HSE06's gap. In our tests on crystals other than halides to which it gave 4 to 6 eV, HSE06 missed 14 measured band gaps by 0.4 eV on average, nearly always too narrow, and 28 edges of absorption by as much, either way."]}, "run_times": {"this_property": ["HSE06 single point with band energies (16 atoms, 3×3×3 k-mesh, bands at 9 k-points): 23 s on 16 vCPUs (AMD EPYC).", "r²SCAN+rVV10 single point with independent-particle optics (16 atoms, 75 k-points, 101 bands, k·p interpolation between the k-points): 85 s on 4 vCPUs (Intel Xeon).", "r²SCAN+rVV10 single point with independent-particle optics (16 atoms, 75 k-points, 1 k-point for the optics, 29 empty bands): 61 s on 4 vCPUs (Intel Xeon).", "Together these used 16 vCPU-minutes."]}}